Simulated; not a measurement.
{"formula": "RaEuHfSnO6", "space_group": "F-43m", "property": "refractive index and optical absorption", "method": {"name": "r²SCAN by independent particles, moved to HSE06's gap, without excitons, local fields, phonons or spin–orbit coupling", "program": "dft", "known_error": "We have no test on magnets, and in our tests on 54 other crystals with direct gaps over 1.2 eV, it missed the refractive index measured below the gap by 3% on average."}, "notes": ["Spin–orbit coupling, which is left out, narrows the band gap by an estimated 0.28 eV, and may move the onsets by as much.", "The onsets share the error of HSE06's gap. In our tests on three rock-salt chalcogenides of divalent europium, HSE06's gap was 1 to 1.5 eV narrower than the measured one, and we have no test on its other compounds.", "The remaining notes are on the crystal's structure and ground state.", "Nearly all the compounds of Ra from which the hull is built are copies of like elements' compounds, so a missing competing phase is likelier than usual.", "r²SCAN can make the volume of a compound of divalent Eu 5% too small.", "Going by its formulas, the lowest mixture of competing phases holds more trivalent Eu than the crystal does. r²SCAN binds that ion too weakly, and so puts the crystal too low against that mixture, by up to about 50 meV per atom.", "r²SCAN puts europium's filled 4f states too high, so the real gap may be much wider than r²SCAN's.", "With spin–orbit coupling a gap in r²SCAN is usually too narrow, so it needn't be nearer the real one than the gap without.", "r²SCAN can choose the wrong magnetic order, or give one to a crystal that really has none."], "caution": "Some of these results are doubtful; see the notes after them.", "values": {"refractive_index_at_long_wavelengths": 1.96, "electronic_permittivity": 3.84, "refractive_index_at_589_nm": 1.99, "abbe_number": 40, "onset_of_direct_absorption_at_1_per_μm_eV": 3.98, "onset_above_band_gap_eV": 0.85, "onset_of_direct_absorption_at_10_per_μm_eV": 4.33, "direct_absorption_at_589_nm_per_μm": 0, "efficiency_of_an_ideal_solar_cell_0.5_μm_thick_by_direct_absorption_percent": 0.1}, "structure": {"cell": {"a": 8.286}, "sites": [["Ra", "4a", 0, 0, 0], ["Eu", "4b", 0.5, 0.5, 0.5], ["Hf", "4c", 0.25, 0.25, 0.25], ["Sn", "4d", 0.75, 0.75, 0.75], ["O", "24g", 0.5007, 0.25, 0.25]], "relaxed_in": "r²SCAN", "starting_structure": "a guess, made by putting other elements into another crystal's structure, with its cell estimated from like compounds, by learned potentials and a fit to DFT's volumes"}, "ground_state": {"method": "r²SCAN", "program": "dft", "energy_above_hull_meV_per_atom": 63, "magnetic_order": "ferromagnetic"}, "notes_on_the_results": {"notes": ["Every transition is moved up by 2.08 eV, which makes the least direct gap 3.13 eV, as in HSE06. That is also its band gap.", "The transition across r²SCAN's least direct gap, at Γ, is forbidden or nearly so: its Kane energy 2|p|²/m is under 0.01 eV. No transition at that point up to 3.0 eV higher has a mean Kane energy of 1 eV.", "Direct absorption that is under 1 per μm, but can still matter in a thick piece, begins at the least direct gap of 3.13 eV.", "Up to 10 eV, the mean ε₂, smoothed by 0.1 eV, has peaks of 1.1 at 4.4 eV, 0.74 at 5.7 eV and 6.8 at 9.0 eV.", "Sunlight (AM1.5G) offers 1.2 mA/cm² above the band gap of 3.13 eV, of which a film 500 nm thick on a mirror, with no reflection at its front, absorbs 0.1. With only the radiative loss of a perfect absorber with that gap, a film's efficiency would be 0.1%. That is as uncertain as the absorption near the edge.", "The shift exceeds the gap that it corrects, so the strength of the absorption near the edge is uncertain. Where that absorption is strong, the index is uncertain too, even at long wavelengths. In a magnet one shift for all transitions is crude, and those within an ion's own shell, which colour many such crystals, are missing. r²SCAN misplaces the f levels of Eu, so the transitions from or to them are unreliable."]}, "run_times": {"this_property": ["HSE06 single point with band energies (10 atoms, 4×4×4 k-mesh, bands at 1 k-point, spin-polarised): 31 s on 16 vCPUs (Intel Xeon).", "r²SCAN single point with independent-particle optics, 2 runs (10 atoms, 8×8×8 k-mesh, spin-polarised): 75 s (1 k-point for the optics, 36 empty bands) and 6.4 min (53 empty bands, k·p interpolation between the k-points) on 4 vCPUs (Intel Xeon).", "Together these used 39 vCPU-minutes."]}}